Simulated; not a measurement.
{"property": "binding of a point defect to a dislocation", "host": "InP", "host_structure": "zinc-blende", "dislocation": "30° Shockley partial", "burgers_vector": "1/6⟨112⟩, 2.41 Å long", "line": "⟨110⟩", "glide_plane": "{111}", "core": "In core", "form": "glide set, with its core atoms paired along the line", "defect": "Si in place of P", "series": ["Substitutes for P, and its vacancy, at the 30° Shockley partial (In core) in InP, by defect", "Si in place of P at the dislocations of InP, by dislocation"], "definition": "The defect's energy in the perfect crystal less that at its best place found at the core, each over the same cell without it, so that a positive value means attraction. The defect is defined by the atoms added and removed, and may take any shape. The main value has the Fermi level 65% of the way up each method's own gap, which is about as near to the middle as the clean cores stay neutral in HSE06, and on each side the charge that HSE06 makes stable there, among those found. The cores' own bands keep their filling.", "cell": "A periodic cell of 576 atoms, 16.7 Å long along the line, has two straight dislocations of opposite sign, joined by a ribbon of intrinsic stacking fault. Each lies 20 Å from the nearest other, and the cell was strained to cancel its mean stress, except along the line. The two cores are chemically unlike, and can carry opposite charges, which shifts each one's electrostatic potential. One dislocation takes the defect.", "method": "Plane-wave PAW DFT in our DFT code, at 0 K, with no vibrations or spin–orbit coupling. Every run has a cutoff of 330 eV (the middle of its fade, and below the program's default for many elements) and Gaussian smearing of 0.01 eV. r²SCAN relaxed the structures, at its own lattice. The values in HSE06 and a dielectric-dependent r²SCAN hybrid (10.3% exact exchange, which is 1/ε∞ in r²SCAN) are single points on those. Each supercell's energy follows our DFT code's search for lower electronic states, magnetic ones included. The reference is a perfect supercell of 576 atoms with the same length along the line. Forces are under 0.02 eV/Å, at the k-point (¼, ¼, ¼). Charged cells have Kumagai and Oba's correction, with r²SCAN's static permittivity (a mean of 12.7), and the two cells are aligned by the potential at the atoms farthest from the cores. A charge counts only where our own test finds its carriers bound to the defect, and not spread through the cell or along a core. A carrier that only a hybrid's own relaxation would trap is missed.", "search": "At the core the learned potential PET-MAD made 68 relaxations, from unlike sites and from random leaps. At each charge of the main search another learned potential relaxed 48 starts. DFT relaxed 23 structures: the lowest of those and some sites picked for their strain or bonding, and at other charges its own lowest and some with a bond opened. The perfect crystal was searched likewise, with 5 in DFT.", "known_errors": "This kind of calculation missed its small check against measurements. In Si, r²SCAN binds neutral O 44% and neutral B 90% more strongly than measured, and neutral Au 53% more weakly, though measurements average over sites. A weaker check of sites, mostly against images of nitride alloys, passed with 9 of 10: in eight cases in GaN, AlN and diamond (four from one experiment) r²SCAN puts the solute on the observed side of the core, as its size alone would, and in GaN it picks the dislocation that gathers more Al, but not the one that gathers more Mg. Binding energies in other hosts, and the charge levels, are unchecked. In 15 repeats, a cell with 1.8 times the atoms changed r²SCAN's binding by 0.025 eV (3%) on average, and by up to 0.08 eV (20%) for a charged dopant in GaAs. In 5, a longer line changed it by 0.016 eV (1%) on average. In 29 random cases, two searches from different seeds, one twice as wide and neither with exchanges of atoms, gave main values within 0.05 eV in 25. For a vacancy and an interstitial in SiC they differed by 0.6 and 0.7 eV (19 and 66%). In 6 cases the energy at some charge differed by over 0.1 eV, so the other charges and the levels are less sure. On 67 bindings in 14 semiconductors, r²SCAN in VASP differed by 0.024 eV (2%) on average, and at most by 0.18 eV (43%), for Cu in InP. That leaves out five in which VASP ended in another spin state, and those in which it gave no value. In 58 tests of r²SCAN, PBEsol and RPBE on small cells, these settings gave forces within 0.5% of those at 600 eV with the default cores.", "doubts": ["A charged defect's binding here includes the electrostatic potential of a charged line, which depends on the distance to the other core, and in a real crystal on its screening."], "charge": {"at_the_core": 1, "in_the_perfect_crystal": -1}, "binding_energy_eV": {"r²SCAN": 0.43, "HSE06": 0.55, "dielectric-dependent r²SCAN hybrid": 0.36}, "agreement": "All find attraction. They span 0.19 eV, or 43% of their mean size.", "by_charge": {"+3": {"r²SCAN at the core": "4 In at 2.49–2.63 Å, 0.0 μB, but not stable while the clean core is neutral, so the core itself may hold these carriers", "r²SCAN in the perfect crystal": "not calculated"}, "+2": {"r²SCAN at the core": "4 In at 2.49–2.62 Å, 1.0 μB, but not stable while the clean core is neutral, so the core itself may hold these carriers", "r²SCAN in the perfect crystal": "not calculated"}, "+1": {"r²SCAN at the core": "4 In at 2.49–2.62 Å, 0.0 μB", "r²SCAN in the perfect crystal": "leaves holes in a band"}, "0": {"r²SCAN at the core": "4 In at 2.53–2.59 Å, 1.0 μB", "r²SCAN in the perfect crystal": "4 In at 2.54–2.57 Å, 1.0 μB", "binding_eV": {"r²SCAN": 0.75}}, "−1": {"r²SCAN at the core": "4 In at 2.53–2.60 Å, 0.0 μB", "r²SCAN in the perfect crystal": "4 In at 2.53 Å, 0.0 μB", "binding_eV": {"r²SCAN": 0.15, "HSE06": 0.15}}}, "charge_levels": {"about": "Transitions between the charges that count, in eV above the perfect crystal's valence edge, so with no shallow, hydrogen-like ones. HSE06 has only the charges that r²SCAN makes stable in or near its gap, at the core or in the crystal. The core's are given only within the window in which the clean core stays neutral, as judged by the clean array's bands and by opening a bond to trap two carriers.", "r²SCAN": {"crystal's_gap": 1.03, "in_the_perfect_crystal": {"0/−1": 0.08}, "window": [0.56, 1.01], "at_the_core": {"+1/−1": 0.81}, "binding_eV_with_the_Fermi_level_at_the_window's_ends": [0.65, 0.15]}, "HSE06": {"crystal's_gap": 1.36, "in_the_perfect_crystal": {"0/−1": 0.14}, "window": [0.83, 1.33], "at_the_core": {"+1/−1": 1.08}, "binding_eV_with_the_Fermi_level_at_the_window's_ends": [0.66, 0.15]}}, "by_place": {"about": "r²SCAN's binding at each unlike place that it relaxed, with the charge −1 there and in the perfect crystal.", "columns": ["x from the core's middle (Å)", "y", "the clean site's volume (% over the crystal's)", "nearest atoms", "binding (eV)"], "rows": [[-0.5, -3.6, 3.9, "4 In at 2.53–2.60 Å", 0.15], [-0.5, -3.6, 4.8, "4 In at 2.53–2.60 Å", 0.12], [9.2, -10.5, 0.0, "4 In at 2.53–2.54 Å", 0.01, "between the dislocations"], [2.1, -0.2, 7.3, "4 In at 2.54–2.58 Å", -0.11], [-1.1, 6.6, -2.0, "4 In at 2.51–2.53 Å", -0.2], [2.4, -0.3, 0.0, "4 In at 2.52–2.55 Å", -0.27], [-2.2, -0.3, -0.8, "4 In at 2.51–2.55 Å", -0.29]]}, "structures_in_r²SCAN": {"about": "Of the main states. Atoms are given in Å from the guest, with z along the line, and at the core y normal to {111}. The crystal's nearest neighbours are 2.56 Å apart. A Löwdin charge depends on its basis, and suits only a comparison of the two places.", "clean_core": {"period_ang": 8.35, "in_8.35_ang_of_line": {"rings_of_3_4_5_or_7_atoms": {"5": 3}, "atoms_without_their_four_usual_neighbours": {"In bonded to 1 In and 3 P": 2}}, "shortest_and_longest_bonds_ang": {"In–P": [2.51, 2.65], "In–In": [2.8, 2.8]}, "least_and_greatest_bond_angle_deg": [89, 128]}, "at_the_core": {"ang_from_the_core's_middle": 2.2, "side": "level with its middle", "clean_site's_Voronoi_volume_percent_over_the_crystal's": 0.0, "clean_site's_neighbours": {"In": 4}, "electron's_potential_energy_at_the_clean_site_over_the_far_atoms'_eV": 0.31, "nearest_atoms": "4 In at 2.49–2.62 Å", "ang_off_its_site": 0.25, "host_atoms_that_moved_over_0.3_bonds": 0, "Lowdin_charge_e": -0.3, "moment_added_to_the_cell_muB": 0.0, "charge_correction_eV": 0.06, "atoms": ["Si 0.00 0.00 0.00", "In -2.16 1.13 0.51", "In 1.29 0.94 -2.00", "In -0.26 -2.53 -0.32", "In 1.16 0.91 2.17", "P 0.96 -3.40 1.79", "P 0.08 0.00 -4.15", "P 3.58 0.02 2.11", "P 1.46 3.49 -1.76", "P 3.65 0.01 -2.11", "P -2.14 3.63 0.60", "P -0.06 0.07 4.28", "P 0.97 -3.42 -2.40", "In -2.07 1.11 -3.64", "P -2.71 -3.35 -0.73", "In 0.30 4.37 0.37", "P -4.35 0.03 0.99", "P 1.42 3.46 2.45", "In -0.24 -2.47 3.87"]}, "in_the_perfect_crystal": {"nearest_atoms": "4 In at 2.53 Å", "ang_off_its_site": 0.0, "host_atoms_that_moved_over_0.3_bonds": 0, "Lowdin_charge_e": -0.29, "moment_added_to_the_cell_muB": 0.0, "charge_correction_eV": 0.05, "atoms": ["Si 0.00 0.00 0.00", "In -1.20 0.84 2.07", "In -1.19 0.85 -2.07", "In 2.39 0.84 0.00", "In 0.00 -2.53 0.00", "P -0.01 0.01 4.19", "P -0.01 0.01 -4.19", "P 2.44 3.42 0.00", "P -3.63 0.01 -2.11", "P -2.41 -3.44 0.00", "P 1.21 -3.44 2.09", "P -1.22 3.42 2.11", "P -3.63 0.01 2.11", "P -1.22 3.42 -2.11", "P 3.64 0.01 -2.09", "P 1.21 -3.44 -2.09", "P 3.64 0.01 2.09"]}}, "run_times": ["r²SCAN relaxation of the host alone in the dipole's cell, with a search for lower electronic states, in our DFT code (576 atoms): 53 s on one H100.", "a search of a defect's sites and shapes, with the learned potential PET-MAD, 2 runs (576 atoms): 136 to 162 s each on 16 vCPUs (Intel Xeon).", "r²SCAN relaxation of the defect in the dipole's cell, with a search for lower electronic states, in our DFT code, 23 runs (576 atoms): 48 to 188 s each on one H100.", "relaxations with a learned potential, and not DFT, 8 runs (576 atoms): 5 to 11 s each on one shared H100.", "r²SCAN relaxation of the host after the guest has left, in the dipole's cell, with a search for lower electronic states, in our DFT code (576 atoms): 81 s on one H100.", "HSE06 single point of the defect in the dipole's cell, with a search for lower electronic states, in our DFT code, 3 runs (576 atoms): 115 to 124 s each on one H100.", "HSE06 single point of the host alone in the dipole's cell, with a search for lower electronic states, in our DFT code (576 atoms): 116 s on one H100.", "r²SCAN relaxation of carriers that the clean core traps, in the dipole's cell, with a search for lower electronic states, in our DFT code, 2 runs (576 atoms): 49 to 128 s each on one H200.", "HSE06 single point of carriers that the clean core traps, in the dipole's cell, with a search for lower electronic states, in our DFT code (576 atoms): 108 s on one H200.", "dielectric-dependent r²SCAN hybrid single point of the defect in the dipole's cell, with a search for lower electronic states, in our DFT code (576 atoms): 160 s on one H100.", "dielectric-dependent r²SCAN hybrid single point of the host alone in the dipole's cell, with a search for lower electronic states, in our DFT code (576 atoms): 146 s on one H200.", "r²SCAN relaxation of the host alone in the perfect supercell, with a search for lower electronic states, in our DFT code (576 atoms): 46 s on one H100.", "r²SCAN relaxation of the defect in the perfect supercell, with a search for lower electronic states, in our DFT code, 5 runs (576 atoms): 54 to 109 s each on one H100.", "HSE06 single point of the defect in the perfect supercell, with a search for lower electronic states, in our DFT code, 2 runs (576 atoms): 117 to 177 s each on one H100.", "HSE06 single point of the host alone in the perfect supercell, with a search for lower electronic states, in our DFT code (576 atoms): 111 s on one H200.", "dielectric-dependent r²SCAN hybrid single point of the defect in the perfect supercell, with a search for lower electronic states, in our DFT code (576 atoms): 161 s on one H100.", "dielectric-dependent r²SCAN hybrid single point of the host alone in the perfect supercell, with a search for lower electronic states, in our DFT code (576 atoms): 148 s on one H200."]}